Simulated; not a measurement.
{"film": "amorphous Ga–Zn oxide (Ga:Zn = 1:2)", "defect": "an oxygen vacancy", "method": "Plane-wave PAW DFT in VASP 6.6.1, with the potentials In_d, Ga_d_GW, Zn, O and H, at 450 eV, in a periodic amorphous cell of about 72 metal atoms, made self-consistent at the one k-point (¼, ¼, ¼). Each run begins with a rough one in PBEsol, which in a charged cell gives a BRMIX warning, as it starts from neutral atoms. Every run is a single point at a structure that r²SCAN relaxed in our DFT code, in a cell that a learned potential had quenched. A defect's structure is a minimum from a search about one site. It needn't be the lowest there, nor its charge the stable one. The cell has one defect for about 100 O, and a uniform background cancels any charge. Its O are matched to the perfect film's by the least movement, which also names any vacant site, and a distance from the defect is from the nearest of that site and its H. r²SCAN and LAK are meta-GGAs, and HSE06 is a screened hybrid. A shift is a core electron's binding energy, as XPS sees it, less its element's mean in the perfect cell. An initial-state shift has no hole, and is that of the depth of r²SCAN's 1s level, for the metals too. A shift with the hole comes from the cost in total energy of taking an electron from one atom's O 1s, In 3d, Ga 2p or Zn 2p shell and out of the cell, while the valence electrons relax, without spin, and the atoms and the other core electrons are held. That cost less the 1s level's depth is set against its mean over eight O, or two atoms of that metal, drawn at random from the perfect cell, and the difference is added to the initial-state shift. A defect's cell is aligned with the perfect one on the levels of the half of the atoms that lie furthest from the defect. The atoms described are any hydroxyl's O, the nearest metal to any H on metal and, where electrons are trapped, the nearby metal or pair of metals whose spheres gain most s electrons in r²SCAN. Beside an H, those must also match the metals that hold the electrons in our DFT code. If that leaves no O or no metal, the most changed one is added, which is that within 4 Å whose 1s level the defect moves most, up or down. In, Ga and Zn count as bonded to O within 2.65, 2.35 and 2.5 Å, and to H within 2.45, 2.2 and 2.25, and H to O within 1.3.", "film's_making": "The film is modelled by 7 cubic, periodic and stoichiometric cells of 156 atoms, with no surface and no hydrogen of their own. A learned potential cooled each from a melt, at 30 K/ps from 1,900 to 700 K, at no pressure. Most compositions were cooled more slowly, but those like this one then tend to crystallise. 1 more of this film's cells was dropped for beginning to crystallise. r²SCAN relaxed the cells to zero pressure, though a cube keeps a shear stress of about 1 GPa, and aged them: it put a vacancy (neutral, and +2) or a proton at each O, or a hydride beside each metal atom, relaxed, undid that and relaxed again, and kept any form that was over 0.04 eV lower with no O–O or metal–metal bond. A wider search can still find lower ones. A sputtered or ALD film isn't made so, and its structure may differ.", "known_errors": "An initial-state shift can have the wrong sign beside a defect: in our first 450 or so defects, r²SCAN's hole added 0.4 to 1.0 eV at a hydroxyl, and took 0.3 to 1.0 eV from a metal with trapped electrons, 0.2 ± 0.1 from a hydride's metal and 0.1 ± 0.2 from an O beside a vacancy. Beside a charged defect that was alone, with no free carriers, the shifts would be roughly 0.2 eV higher for each positive charge and lower for each negative one, which can be 100% of them, and that isn't added. The few drawn atoms leave the zero of the shifts with a hole unsure by about 0.04 eV, or 8% of a shift of 0.5 eV. In five defects' cells, a cutoff of 600 eV or four k-points moved r²SCAN's shifts by at most 0.01 eV, or 2% of their mean size. Between gases, such shifts were within about 5% of those of PySCF with all electrons, though each metal had only two or three gases. No larger cell was tried, and no second code has repeated a film.", "lab_check": "Against hydroxyls' measured O 1s shifts in eight crystalline hydroxides and oxyhydroxides, r²SCAN's were 14% (0.16 eV) off on average, mostly too small, which passes our bar of 25%. LAK's and HSE06's were 12% off. In amorphous InGaZnO₄, ZnGa₂O₄ and ZnAl₂O₄, seven separations of O 1s from a metal's line, less the same in that metal's own oxide, were 92% (0.23 eV) off in r²SCAN, which misses that bar, though the sources themselves scatter by 0.1 to 0.3 eV. The shifts of metal–metal bonds in GaSe and InSe had the right sign and were 33% too small, but are too few for a test. No shift at a vacancy or a hydride was checked.", "series": "XPS shifts: oxygen vacancies in amorphous Ga–Zn oxide (Ga:Zn = 1:2)", "cell": {"name": "cell 6, site 126", "atoms_with_no_defect": "Ga24 Zn48 O84", "side_Å": 12.54, "film's_density_g/cm³": 5.14}, "charge": "+2", "metals_about_the_vacant_site_in_the_perfect_film": "GaZn3", "atoms_within_4_Å_of_the_defect_or_described_below,_by_their_numbers_in_this_cell,_xyz_in_Å": "the vacant site: 0.00 0.00 0.00; O 101: 1.90 -0.53 -0.05; Ga 13: 1.50 1.02 -1.05; Zn 59: 0.73 -2.18 -0.10; Zn 63: -0.70 1.10 2.03; O 153: -0.31 1.83 -1.65; Zn 62: -2.06 0.77 -1.20; O 136: -2.15 1.34 0.68; O 120: -2.07 -1.19 -1.19; O 116: 0.89 0.28 2.63; Zn 27: 2.62 -0.07 1.78; O 112: 1.82 0.31 -2.71; O 111: 0.92 -2.61 -1.91; O 103: 2.28 2.51 -0.37; O 132: 0.62 -3.06 1.53; Zn 39: 0.14 1.14 -3.50; O 105: -0.37 3.09 2.06; Zn 57: 0.84 -1.63 3.37; Zn 25: -3.42 0.36 1.83; Zn 30: -1.77 -1.75 -3.01; Zn 38: 1.38 3.48 1.13; Zn 66: 3.48 -1.82 -0.52", "atoms": [{"line": "O 1s of atom 153", "is": "the most changed O within 4 Å", "neighbours_(and_how_many_O_each_metal_has)": "Ga at 1.96 Å (4 O), Zn at 2.02 Å (4 O), Ga at 2.07 Å (4 O), Zn at 2.10 Å (4 O)", "from_the_defect_Å": 2.48, "in_the_perfect_film": "Ga at 1.82 Å (4 O), Zn at 1.91 Å (4 O), Zn at 1.97 Å (4 O)", "moved_from_there_Å": 0.43, "initial-state_shift_in_r²SCAN_eV": 1.13, "of_which_the_change_from_the_perfect_film_eV": 1.24, "shift_with_the_hole_eV": {"r²SCAN": 0.89, "LAK": 0.9, "HSE06": 0.95}}, {"line": "Zn 2p of atom 59", "is": "the most changed metal within 4 Å", "neighbours": "O at 1.85, 1.87 and 2.02 Å; nearest metal Zn at 2.80 Å", "from_the_defect_Å": 2.31, "in_the_perfect_film": "O at 1.92, 1.97, 1.97 and 2.12 Å; nearest metal Ga at 2.79 Å", "moved_from_there_Å": 0.41, "initial-state_shift_in_r²SCAN_eV": 0.96, "of_which_the_change_from_the_perfect_film_eV": 0.98, "shift_with_the_hole_eV": {"r²SCAN": 0.77, "LAK": 0.76, "HSE06": 0.82}}], "other_atoms_within_4_Å": {"columns": "the atom (and its neighbours), its distance from the defect in Å, its initial-state shift in r²SCAN, and the change in that from the perfect film, in eV", "rows": ["O 101 (GaZn3) 1.97 0.84 1.04", "Ga 13 (4 O) 2.10 0.87 0.93", "Zn 63 (4 O, was 5 O) 2.42 0.18 0.70", "Zn 62 (4 O) 2.51 0.41 0.97", "O 136 (Zn4) 2.62 0.15 0.85", "O 120 (GaZn2) 2.67 -0.06 0.36", "O 116 (Zn4) 2.79 -0.02 0.41", "Zn 27 (4 O) 3.17 0.15 0.27", "O 112 (GaZn3) 3.28 0.42 0.17", "O 111 (GaZn2) 3.36 0.25 0.33", "O 103 (GaZn2) 3.41 0.52 0.23", "O 132 (Zn4) 3.48 0.19 0.28", "Zn 39 (4 O) 3.68 0.65 0.56", "O 105 (Zn4) 3.74 0.24 0.23", "Zn 57 (5 O) 3.83 0.04 0.06", "Zn 25 (4 O, was 5 O) 3.89 0.11 0.59", "Zn 30 (4 O) 3.91 0.36 0.26", "Zn 38 (4 O) 3.91 0.04 0.14", "Zn 66 (4 O) 3.96 0.41 0.56"]}, "initial-state_shifts_in_r²SCAN_of_the_cell's_83_O": {"mean_change_from_the_perfect_film_of_the_10_within_4_Å_eV": 0.52, "greatest_eV": {"here": 1.13, "at_the_same_sites_in_the_perfect_film": 0.89}, "number_over_+0.8_eV": {"here": 6, "at_the_same_sites_in_the_perfect_film": 1}}, "rough_addition_to_the_shifts_beside_the_defect_if_it_were_alone,_with_no_background_or_free_carriers,_as_a_point_charge_in_the_film's_calculated_static_permittivity_eV": 0.51, "mean_seconds_for_one_hole_on_16_vCPUs,_with_the_last_two_starting_from_r²SCAN's_orbitals": {"the start in PBEsol": 186, "r²SCAN": 221, "LAK": 285, "HSE06": 1886}, "run_times": ["r²SCAN ground state, with core levels and field gradients, in VASP, 2 runs (155 to 156 atoms): 522 to 589 s each on 16 vCPUs (AMD EPYC, Intel Xeon).", "single points with a core hole in r²SCAN, then LAK, then HSE06, in VASP, 2 runs (155 atoms): 2,349 to 2,810 s each on 16 vCPUs (AMD EPYC, Intel Xeon).", "LAK ground state, with core levels and field gradients, in VASP (155 atoms): 376 s on 16 vCPUs (Intel Xeon).", "HSE06 ground state, with core levels and field gradients, in VASP (155 atoms): 2,698 s on 16 vCPUs (AMD EPYC)."]}